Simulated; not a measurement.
{"formula": "BiSbTe3", "space_group": "P2/m", "property": "a dopant's or impurity's charge states, levels and formation energy", "of": {"defect": "Ce on Bi's site"}, "series": ["Guests on Bi's site in BiSbTe3 (P2/m)", "Ce on Bi's site in different crystals"], "results": {"r²SCAN+rVV10": {"method": {"name": "r²SCAN+rVV10 supercell at one k-point, searched from several starting structures in PBEsol, corrected for its size, and set against HSE06's band edges, with the energies of the states that are stable or nearly so from a larger supercell of 100 atoms at four k-points", "program": "VASP 6.6.1 for the supercells and the alignment of the band edges, and our DFT code for the host's permittivities, gap in HSE06 and competing phases, with our own scripts for the search, the relaxations and the size correction", "known_error": "Levels of a 4f shell weren't checked against measurement. In r²SCAN, Eu's lay 1.1 and 2.9 eV nearer the valence band, in two crystals, than an empirical model of spectra puts them. For impurities of all sorts it missed our pass mark in Ge, since it lacked over a fifth of the levels and it often mistook the change from one guest to another: 29 levels were 24% of the gap off on average, and mostly too high. The tests of the method as it's run here weren't blind: the calculation, and our rules for which values count, were refined after results on those cases had been seen, though nothing was fitted to them. Formation energies were checked only for 8 interstitial 3d metals in Si, and were 0.43 eV (16%) from measured ones on average, and mostly too low.", "formation_energies": "They are VASP's, all lowered by 0.04 eV, which is our DFT code's difference from it on single points at a charge of 0, each with its own elements. That is because VASP's PAW files here are lighter."}, "values": {"host_band_gap_in_HSE06_eV": 0.6, "stable_charges": [0], "transition_levels": [], "formation_energy_with_fermi_level_at_valence_band_top_eV": {"+1": 0.83, "0": 0.61}, "formation_energy_with_fermi_level_in_mid_gap_eV": 0.61, "growth_for_these_energies": {"favours_the_defect": "most", "chemical_potentials_from_elements_at_0_K_eV": {"Ce": -4.15, "Bi": -0.34}, "in_equilibrium_with": ["elemental Sb", "solid Sb₂Te₃ from the Materials Project", "solid Bi₂Te₃ from the Materials Project", "solid Ce₁₀Te₁₉ from the Materials Project"]}, "unpaired_electrons": {"0": 1}}, "bader_charges": {"method": "Bader's partition of r²SCAN+rVV10's density in our DFT code, on VASP's structures and spins, in units of e. They are usually much smaller than formal charges.", "by_the_cell's_charge": {"0": {"guest": 1.65, "atom_that_it_replaces": 0.77, "nearest_neighbours": [{"element": "Te", "count": 6, "mean_charge": -0.65, "in_the_perfect_crystal": -0.5}]}}}, "second_code": {"method": "Our DFT code repeated the stable states in r²SCAN+rVV10 as single points on VASP's structures and spins, with its own PAW files and its own energies of the elements. It then searched each for a lower electronic state, with the spin free and the atoms held. The structures, the band edges, any change in a larger supercell and any hydrogen-like estimate are taken from the first calculation, so those aren't checked.", "formation_energy_from_the_elements_in_mid_gap": {"VASP_eV": -3.16, "dft_eV": -3.2, "difference_as_percent": -1.4}, "search_by_charge": {"0": "It found no state more than 0.05 eV lower."}}}, "HSE06": {"method": {"name": "HSE06 supercell at one k-point, with the atoms relaxed from where r²SCAN+rVV10 left them after a search in PBEsol, and corrected for its size, with r²SCAN+rVV10's changes of energy in a larger supercell of 100 atoms at four k-points", "program": "Our DFT code, after the semilocal runs in VASP 6.6.1, with our own scripts for the search, the relaxations and the size correction", "known_error": "Levels of a 4f shell weren't checked against measurement. In r²SCAN, Eu's lay 1.1 and 2.9 eV nearer the valence band, in two crystals, than an empirical model of spectra puts them. For impurities of all sorts it missed our pass mark in Ge, since it lacked over a fifth of the levels and it often mistook the change from one guest to another: 30 levels were 24% of the gap off on average, and mostly too high. The tests of the method as it's run here weren't blind: the calculation, and our rules for which values count, were refined after results on those cases had been seen, though nothing was fitted to them."}, "values": {"host_band_gap_eV": 0.63, "stable_charges": [0], "transition_levels": []}}, "DD-RSH-CAM": {"method": {"name": "DD-RSH-CAM supercell at one k-point, with the atoms relaxed from where r²SCAN+rVV10 left them after a search in PBEsol, and corrected for its size, with r²SCAN+rVV10's changes of energy in a larger supercell of 100 atoms at four k-points", "program": "Our DFT code, after the semilocal runs in VASP 6.6.1, with our own scripts for the search, the relaxations and the size correction", "known_error": "Levels of a 4f shell weren't checked against measurement. In r²SCAN, Eu's lay 1.1 and 2.9 eV nearer the valence band, in two crystals, than an empirical model of spectra puts them. For impurities of all sorts it missed our pass mark in Ge, since it lacked over a fifth of the levels and it often mistook the change from one guest to another: 30 levels were 23% of the gap off on average, and mostly too high. The tests of the method as it's run here weren't blind: the calculation, and our rules for which values count, were refined after results on those cases had been seen, though nothing was fitted to them."}, "values": {"host_band_gap_eV": 0.47, "stable_charges": [0], "transition_levels": []}}}, "formation_energy_from_the_elements_in_mid_gap": {"about": "The guest comes from its element at 0 K, and any atom that it replaces returns to its own, so no compound limits their chemical potentials. The Fermi level is in the middle of HSE06's gap, and each method has its own lowest charge there. The elements have r²SCAN's structures and magnetic orders in each method, but for weak moments and moves worth under 0.05 eV, and any change that r²SCAN found in a larger supercell is added in each. Unless it's noted otherwise, the r²SCAN and rev-vdW-DF2 values are VASP's, shifted by our DFT code's difference from it on single points in r²SCAN. The HSE06 value comes from the same code and supercells as its levels, with no dispersion forces. The rev-vdW-DF2 value comes from single points in VASP on r²SCAN's structures and spins, at each charge within 0.5 eV of the lowest in r²SCAN. HSE06's and rev-vdW-DF2's formation energies haven't been checked against measurements. HSE06's value rests on elemental Ce, and a hybrid is poorly suited to a metal with partly filled d bands.", "r²SCAN+rVV10": {"program": "VASP, shifted towards our DFT code", "charge": 0, "energy_eV": -3.2}, "HSE06": {"program": "our DFT code", "charge": 0, "energy_eV": -4.15, "by_charge_with_fermi_level_at_valence_band_top_eV": {"0": -4.15}}, "rev-vdW-DF2": {"program": "VASP, shifted towards our DFT code", "charge": 0, "energy_eV": -2.34}, "agreement": {"on_the_sign": "they agree", "spread_eV": 1.81, "spread_as_percent_of_the_mean_size": 56}}, "explaining_quantities": {"about": "These are for the first supercell, and the charges that came out stable, except those whose energy is only an estimate. Each functional relaxes from the last one's structure, and stops once it's predicted to gain under 8 meV more (16 in r²SCAN, after its first step), so distances may be a few hundredths of an Å off its own minimum, or still the last one's. One k-point can split bonds that should be equal, by as much as 6% for a soft centre in a narrow gap, and so a splitting of that size doesn't show a real distortion. A guest's move off its site may be false too. Orbitals are Kohn–Sham ones at the supercell's one k-point, which misses the band edges, and count from that functional's own valence-band top with no correction for the cell's charge, so they aren't transition levels. The nearest atoms needn't all be bonded.", "host_band_edges_on_r²SCAN+rVV10's_structure_with_the_mean_potentials_aligned": {"r²SCAN+rVV10": {"valence_band_top_eV": 0.0, "conduction_band_bottom_eV": 0.44}, "HSE06": {"valence_band_top_eV": -0.16, "conduction_band_bottom_eV": 0.44}}, "host_static_permittivity_in_r²SCAN_principal_values": [27.1, 157.0, 159.9], "r²SCAN+rVV10": {"moments_and_shares": "within VASP's atomic spheres", "nearest_atoms_of_the_replaced_atom_Å": {"Te": [3.05, 3.06, 3.09, 3.22, 3.22, 3.24]}, "by_charge": {"0": {"nearest_atoms_Å": {"Te": [3.16, 3.17, 3.17, 3.18, 3.18, 3.19]}, "guest_off_its_site_Å": 0.09, "largest_move_of_a_host_atom_Å": 0.09, "the_cell's_moment_μB": 1, "moment_on_the_guest_μB": 1.02, "highest_filled_orbital": {"percent_on_the_guest": 100}, "lowest_empty_orbital": {"eV": 0.7, "percent_on_the_guest": 3}}}}, "HSE06": {"moments_and_shares": "Hirshfeld's and Voronoi's, in our DFT code", "nearest_atoms_of_the_replaced_atom_Å": {"Te": [3.04, 3.06, 3.08, 3.21, 3.21, 3.23]}, "by_charge": {"0": {"nearest_atoms_Å": {"Te": [3.17, 3.17, 3.18, 3.19, 3.19, 3.19]}, "guest_off_its_site_Å": 0.08, "largest_move_of_a_host_atom_Å": 0.11, "the_cell's_moment_μB": 1, "moment_on_the_guest_μB": 1.03, "highest_filled_orbital": {"eV": -0.24, "percent_on_the_guest": 1}, "lowest_empty_orbital": {"eV": 0.97, "percent_on_the_guest": 1}}}}, "DD-RSH-CAM": {"moments_and_shares": "Hirshfeld's and Voronoi's, in our DFT code", "nearest_atoms_of_the_replaced_atom_Å": {"Te": [3.05, 3.06, 3.09, 3.22, 3.22, 3.24]}, "by_charge": {"0": {"nearest_atoms_Å": {"Te": [3.17, 3.18, 3.18, 3.19, 3.19, 3.2]}, "guest_off_its_site_Å": 0.08, "largest_move_of_a_host_atom_Å": 0.11, "the_cell's_moment_μB": 1, "moment_on_the_guest_μB": 1.02, "highest_filled_orbital": {"eV": -0.26, "percent_on_the_guest": 2}, "lowest_empty_orbital": {"eV": 0.79, "percent_on_the_guest": 1}}}}}, "structure": {"host": {"relaxed_in": "r²SCAN+rVV10", "relaxed_by": "our DFT code", "cell": {"a": 7.526, "b": 4.339, "c": 10.692, "beta": 103.61}, "sites": [["Bi", "2m", 0.3967, 0, 0.1951], ["Sb", "2n", 0.1013, 0.5, 0.8084], ["Te", "1a", 0, 0, 0], ["Te", "1e", 0.5, 0.5, 0], ["Te", "2m", 0.2064, 0, 0.646], ["Te", "2n", 0.2771, 0.5, 0.3604]], "starting_structure": "an ordered model of a disordered alloy, made by putting other elements into a structure from the Materials Project or the Crystallography Open Database and relaxing it with the learned potential PET-OMat"}, "defect_in_r²SCAN+rVV10": {"supercell_vectors_Å": [[-7.526, 8.678, 0.004], [5.016, 4.339, 10.388], [2.51, 8.678, -10.393]], "the_16_nearest_atoms_from_the_guest_by_charge_Å": {"0": [["Te", -1.32, -2.23, 1.81], ["Te", -2.51, -0.05, -1.94], ["Te", -1.28, 2.21, 1.88], ["Te", 2.68, -0.01, 1.71], ["Te", 1.3, 2.16, -1.94], ["Te", 1.26, -2.18, -1.96], ["Sb", -3.7, 2.18, 0.11], ["Sb", -3.71, -2.19, 0.06], ["Bi", 0.01, 4.32, 0.12], ["Bi", -0.01, -4.34, 0.08], ["Sb", 3.83, 2.16, 0.07], ["Sb", 3.82, -2.17, 0.05], ["Sb", -1.25, 2.15, -3.99], ["Sb", -1.25, -2.22, -3.98], ["Bi", 2.55, -0.02, -4.01], ["Te", -4.9, -0.03, 1.75]]}}}, "notes": {"on all the methods": ["Charges from +1 to −1 were calculated, in a supercell of 50 atoms whose images lie 11.5 Å apart. There, at one mean-value k-point, away from Γ, VASP relaxed 25 defect structures with PBEsol, and then, with r²SCAN+rVV10, the best at each charge that the defect held. A relaxation stops, often at its first step in the second functional, once it is predicted to gain under 4 meV more in the first or 8 meV in the second (16 after its first step), and that gain is counted. One that runs out of steps may have up to 50 meV left. The size correction (after Kumagai and Oba) uses a static permittivity of 27 to 160 by axis. Across a direct gap of only 0.47 eV that permittivity may be too large, and so the correction too small. It may also be unconverged. Of the structures in PBEsol, 8 began from random distortions, at charges of +1 and 0. Where PBEsol left other forms near the best there, the lowest few were relaxed in r²SCAN+rVV10 too. That stage found no clearly lower state that is counted.", "Only the nearest neighbours are listed, so longer bonds may be left out.", "Every value leaves out spin–orbit coupling, which in r²SCAN+rVV10 narrows the host's gap by 0.35 eV (78%).", "The host was relaxed with its symmetry kept. On a coarser k-mesh that both codes took, VASP's gap with the supercell's PAW files differs from our DFT code's in HSE06 by −0.069 eV (−11.4%), and in DD-RSH-CAM by −0.055 eV (−11.9%). The conduction-band bottom is set by our DFT code's gap, so depths below it from VASP's cells would change by as much against VASP's own.", "DD-RSH-CAM's share of exact exchange comes from the electronic permittivity in r²SCAN, and wasn't made self-consistent. Fitted to the screening in the random-phase approximation on r²SCAN's bands, its inverse range is 1.17 Å⁻¹.", "Spin–orbit coupling closes the host's gap in r²SCAN, or nearly does, and may invert its bands, so that gap's change may understate how far the edges move.", "The search can still miss a lower structure. In 91 settled defects of a random sample, twelve further random starting structures at each charge that they held lowered the least energy at some Fermi level by over 0.1 eV in 11, in r²SCAN's first supercell. The median of those falls was 0.4 eV (17% of the gap), and the largest 1.9 eV. Counting unstable charges too, 27 of 424 states fell by over 0.1 eV. This record's values include no such further random structures.", "To scale any error here, 0.1 eV is 17% of this crystal's gap in HSE06. The tests and other runs of ours that the methods' notes cite mostly used earlier builds of the programs."], "on r²SCAN+rVV10": ["Aligned by the mean electrostatic potential, HSE06's valence-band top lies 0.16 eV below r²SCAN+rVV10's, and its conduction-band bottom 0.01 eV above r²SCAN+rVV10's, whose gap is 0.44 eV with the supercell's settings. Unless it is said below, a deep level stays put while those edges move, so its depth changes by that edge's shift.", "With r²SCAN+rVV10, VASP also relaxed the states that are stable or nearly so in a larger supercell, of 100 atoms whose images lie 15.1 Å apart, and corrected them likewise. That changed their energies by +0.09 eV at +1 and +0.05 eV at 0. In that cell they and the perfect crystal were last relaxed with four k-points in place of one, which by itself changed their energies by up to 0.01 eV. The results include those changes, while the structures are the first cell's. Any other charge takes the change of the nearest one that was repeated. Counting from the valence-band top, the first cell alone gave no level in the gap.", "The defect is neutral at every Fermi level, with no level in the gap. No positive state was found to be stable in the gap (though the crossing (+1/0) lies only 0.22 eV inside the valence band).", "At a charge of 0, with one unpaired electron and 95% of the atoms' spin on one Ce, it has 6 Te at 3.16 to 3.19 Å, where Bi had 6 Te at 3.06 to 3.23 Å.", "These energies put the crystal 2 meV per atom above its competing phases of other formulas, which is within the functional's error, so it is taken as level with them, which narrows the chemical potentials' range or fixes them.", "Where Ce has a partly filled d or f shell, its levels are less sure, since r²SCAN misplaces such a shell. Spin–orbit coupling is left out, though it is strong in the f shell of Ce. No sure result came of the search for a distortion that traps an electron at a charge of +1, so a lower state at a charge of 0 may have been missed.", "These further numbers aren't settled. At a charge of 0 the search for a trapped electron found one that is bound by 0.50 eV, but its level reached the gap's other edge, where this method can't follow it. The distortion that traps the electron costs 0.07 eV, so that its light would peak at 0.04 eV.", "The chemical potentials rest on energies at 0 K in r²SCAN+rVV10, by our DFT code, of the elements, the host and any competing phases, each relaxed within its symmetry and searched for lower magnetic states in small cells. Those phases were picked from lists of known and predicted crystals by earlier calculations and learned potentials' estimates, so one may have been missed. Unmeasured cells that seem to be only the host with a little of the guest weren't counted."], "on HSE06": ["Our DFT code then relaxed the perfect cell and two of the defect's structures in HSE06, on the same lattice but without dispersion forces. The perfect cell's atoms moved by up to 0.05 Å, which gained 0.05 eV, and the defect's structures were given the same moves beforehand. The valence-band top and the gap of 0.63 eV are HSE06's by our DFT code for the crystal's own cell, whose atoms were relaxed likewise, but on a k-mesh and with its symmetry kept. That widened the gap by 0.03 eV.", "At each structure's end our DFT code searched for a lower electronic state, with the net spin free. The atoms were held in that search, so it can miss a state that is lower only once they have moved. At a charge of +1 it found a state 0.52 eV lower, with a net moment of 2.0 μB, which isn't counted, since a carrier is in a band or a wide orbital there, which gains too much by exchange with itself in so small a cell.", "With r²SCAN+rVV10, VASP also relaxed the states that are stable or nearly so in a larger supercell, of 100 atoms whose images lie 15.1 Å apart, and corrected them likewise. That changed their energies by +0.09 eV at +1 and +0.05 eV at 0. In that cell they and the perfect crystal were last relaxed with four k-points in place of one, which by itself changed their energies by up to 0.01 eV. HSE06 wasn't run in that cell, and its energies at those charges are given the same changes. Any other charge takes the change of the nearest one that was repeated.", "The defect is neutral at every Fermi level, with no level found in the gap. No positive state was found to be stable in the gap. No negative state was found to be stable in the gap.", "Counting from the valence-band top, the study from r²SCAN+rVV10's energies, in HSE06's gap of 0.60 eV on r²SCAN's structure, has no level in the gap.", "At a charge of 0, with one unpaired electron and 97% of the atoms' spin on one Ce, it has 6 Te at 3.18 Å, where Bi had 6 Te at 3.06 to 3.22 Å.", "The defect's own relaxation in HSE06 gained 0.02 eV at +1 and 0.01 eV at 0.", "Where Ce has a partly filled d or f shell, its levels are less sure, since its starting structures and spins come from semilocal functionals, and a hybrid too can misplace such a shell. Spin–orbit coupling is left out, though it is strong in the f shell of Ce. No sure result came of the search for a distortion that traps an electron at a charge of +1, so a lower state at a charge of 0 may have been missed."], "on DD-RSH-CAM": ["Our DFT code then relaxed the perfect cell and two of the defect's structures in DD-RSH-CAM, on the same lattice but without dispersion forces. The perfect cell's atoms moved by up to 0.02 Å, which gained 0.00 eV, and the defect's structures were given the same moves beforehand. The valence-band top and the gap of 0.47 eV are DD-RSH-CAM's by our DFT code for the crystal's own cell, whose atoms were relaxed likewise, but on a k-mesh and with its symmetry kept. That widened the gap by 0.01 eV. DD-RSH-CAM's share of exact exchange falls from 100% at short range to 3% at long range, which is the inverse of the crystal's electronic permittivity, and is half way between at 0.4 Å.", "At each structure's end our DFT code searched for a lower electronic state, with the net spin free. The atoms were held in that search, so it can miss a state that is lower only once they have moved. At a charge of +1 it found a state 0.80 eV lower, with a net moment of 2.0 μB, which isn't counted, since a carrier is in a band or a wide orbital there, which gains too much by exchange with itself in so small a cell.", "With r²SCAN+rVV10, VASP also relaxed the states that are stable or nearly so in a larger supercell, of 100 atoms whose images lie 15.1 Å apart, and corrected them likewise. That changed their energies by +0.09 eV at +1 and +0.05 eV at 0. In that cell they and the perfect crystal were last relaxed with four k-points in place of one, which by itself changed their energies by up to 0.01 eV. DD-RSH-CAM wasn't run in that cell, and its energies at those charges are given the same changes. Any other charge takes the change of the nearest one that was repeated.", "The defect is neutral at every Fermi level, with no level found in the gap. No positive state was found to be stable in the gap. No negative state was found to be stable in the gap.", "Counting from the valence-band top, the study from r²SCAN+rVV10's energies, in HSE06's gap of 0.6 eV, has no level in the gap.", "At a charge of 0, with one unpaired electron and 98% of the atoms' spin on one Ce, it has 6 Te at 3.17 to 3.20 Å, where Bi had 6 Te at 3.06 to 3.23 Å.", "The defect's own relaxation in DD-RSH-CAM gained 0.04 eV at +1 and 0.00 eV at 0.", "Where Ce has a partly filled d or f shell, its levels are less sure, since its starting structures and spins come from semilocal functionals, and a hybrid too can misplace such a shell. Spin–orbit coupling is left out, though it is strong in the f shell of Ce. No sure result came of the search for a distortion that traps an electron at a charge of +1, so a lower state at a charge of 0 may have been missed."]}, "run_times": ["HSE06 single point, with a search for lower states, in our DFT code (50 atoms): 13 s on one H100.", "HSE06 relaxation, with a search for lower states, in our DFT code, 3 runs (50 atoms): 161 to 1,880 s each on 8 vCPUs (AMD EPYC, Intel Xeon).", "HSE06 band edges of the host in our DFT code (10 atoms): 12 s on 16 vCPUs (AMD EPYC).", "HSE06 relaxation of the host's own cell in our DFT code (10 atoms): 47 s on 8 vCPUs (AMD EPYC).", "HSE06 band edges of the host in our DFT code (10 atoms): 24 s on 8 vCPUs (AMD EPYC).", "DD-RSH-CAM single point, with a search for lower states, in our DFT code (50 atoms): 219 s on 8 vCPUs (AMD EPYC).", "DD-RSH-CAM relaxation, with a search for lower states, in our DFT code, 3 runs (50 atoms): 155 to 4,192 s each on 8 vCPUs (AMD EPYC, Intel Xeon).", "DD-RSH-CAM band edges of the host in our DFT code (10 atoms): 14 s on 16 vCPUs (AMD EPYC).", "DD-RSH-CAM relaxation of the host's own cell in our DFT code (10 atoms): 58 s on 8 vCPUs (AMD EPYC).", "DD-RSH-CAM band edges of the host in our DFT code (10 atoms): 74 s on 8 vCPUs (Intel Xeon).", "HSE06 single point of a reference in our DFT code, 2 runs (1 to 2 atoms): 15 to 16 s each on 8 vCPUs (AMD EPYC).", "r²SCAN+rVV10 single point, with a search for lower states, in our DFT code, 2 runs (50 atoms): 92 to 138 s each on 8 vCPUs (AMD EPYC, Intel Xeon).", "r²SCAN+rVV10 single point of a reference in our DFT code, 2 runs (1 to 2 atoms): 6 to 10 s each on 8 vCPUs (Intel Xeon)."]}